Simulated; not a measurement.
{"material": "amorphous Fe₆₅B₂₉P₆", "nominal_atomic_percent": {"B": 29.0, "Fe": 65.0, "P": 6.0}, "how_its_cells_were_made": "The learned potential PET-OMat-S 1.0 cooled 4 melts of about 100 atoms (starting temperature 2300 to 2500 K) at 64 to 68 K/ps, with its pressure corrected to DFT's, to 45% of their starting temperature, and then to 300 K in a few ps. VASP, in r²SCAN at one k-point, with collinear spin from a ferromagnetic start, then relaxed each glass's atoms and volume at 0 K. So fast a quench leaves more disorder than a real glass has, and the composition may really crystallise or unmix.", "cell": "Number 3 of 4. One cell's values scatter about the glass's.", "atoms_in_the_cell": {"B": 28, "Fe": 63, "P": 6}, "structure": {"method": "A learned potential's quench, relaxed in r²SCAN by VASP.", "cubic_cell_side_angstrom": 9.84, "positions_angstrom": {"B": [[7.59, 1.24, 2.76], [1.1, 3.02, 3.71], [6.7, 4.59, 5.2], [9.53, 6.59, 2.42], [1.06, 7.7, 8.48], [1.38, 1.16, 6.07], [3.01, 2.3, 3.39], [0.71, 2.8, 6.47], [1.97, 6.25, 8.51], [8.57, 0.15, 5.79], [7.58, 6.39, 8.58], [3.6, 8.71, 6.99], [9.16, 7.58, 3.9], [4.46, 9.03, 0.64], [2.58, 3.32, 0.0], [9.16, 3.67, 0.89], [6.72, 7.77, 7.71], [3.88, 7.22, 0.77], [5.99, 1.16, 6.56], [0.93, 0.62, 1.49], [7.67, 1.74, 6.28], [4.55, 4.71, 7.61], [3.92, 3.21, 6.81], [9.22, 7.77, 1.03], [9.22, 3.69, 3.9], [8.45, 0.46, 9.12], [2.3, 4.61, 1.31], [0.22, 3.67, 7.84]], "Fe": [[1.16, 6.76, 0.56], [8.49, 3.76, 6.3], [0.69, 4.51, 5.3], [6.32, 9.63, 1.87], [7.38, 9.71, 7.36], [9.54, 1.84, 4.96], [1.51, 0.82, 3.6], [6.04, 6.27, 4.11], [1.93, 7.33, 6.63], [7.71, 2.06, 0.8], [1.81, 9.66, 7.58], [2.47, 2.73, 5.38], [7.91, 8.27, 9.44], [0.88, 4.43, 9.61], [9.38, 2.17, 2.49], [4.59, 6.8, 7.43], [1.74, 2.56, 1.75], [2.83, 4.37, 3.45], [0.46, 4.71, 2.39], [0.22, 1.94, 9.69], [2.71, 6.43, 2.27], [2.03, 2.35, 7.97], [6.81, 1.83, 8.47], [0.54, 8.52, 2.52], [3.5, 5.46, 9.59], [6.09, 3.35, 6.83], [2.52, 8.84, 1.38], [3.89, 7.43, 4.99], [6.75, 0.64, 4.71], [3.07, 8.11, 8.97], [8.41, 5.57, 4.24], [5.49, 8.8, 6.16], [0.54, 9.24, 9.63], [4.11, 1.2, 7.27], [1.17, 6.67, 4.07], [9.5, 1.21, 7.41], [3.93, 0.62, 2.48], [7.35, 2.93, 4.29], [7.74, 8.0, 5.38], [4.3, 3.12, 8.85], [7.64, 4.37, 2.27], [5.16, 1.24, 0.31], [5.22, 9.28, 8.5], [5.85, 2.2, 2.58], [3.99, 3.32, 1.59], [0.57, 9.04, 5.29], [4.65, 7.93, 2.45], [8.17, 4.06, 8.78], [9.29, 8.4, 7.4], [4.71, 2.05, 4.94], [6.85, 5.94, 6.69], [2.38, 4.65, 7.34], [5.39, 5.59, 1.65], [8.68, 9.65, 3.69], [4.55, 4.75, 5.53], [9.76, 5.89, 7.89], [6.02, 5.1, 8.94], [8.69, 0.01, 1.33], [7.53, 7.46, 2.42], [8.56, 5.86, 0.56], [2.76, 0.96, 9.84], [5.77, 7.32, 9.83], [3.1, 0.09, 5.33]], "P": [[2.56, 8.53, 3.6], [9.56, 6.7, 5.8], [5.32, 4.17, 3.51], [5.98, 8.53, 4.01], [6.04, 3.43, 0.46], [2.63, 5.61, 5.34]]}}, "density": {"method": "The volume that VASP's r²SCAN gave after the learned potential's quench.", "known_error": "Against 31 measured amorphous metals it was 3% high on average, and its root-mean-square error in a change was 9%.", "g_per_cm3": 6.98}}